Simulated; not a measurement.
{"series": "Mn adatoms on graphene, under strain", "what_changes": "the biaxial strain", "about": "These values are gathered from the members' own records, and the series may have further members that aren't given here. A pair of members is compared in the methods that have both. The methods disagree on it if two put it in opposite orders, each by more than any stated margin, and it's otherwise too close to tell if one is within that margin. Signs are counted likewise. A percentage is null where the mean size is within the margin. Agreement between methods doesn't show that they're right.", "quantities": [{"quantity": "barrier for hopping, in the easiest direction, in eV", "methods_and_checks": ["Plane-wave PAW in the DFT code. Sites and paths were searched on a learned potential that was corrected to each member's first method, and were converged in every semilocal one, while any hybrid's values are single points. A barrier for hopping is the highest saddle on the lowest route that was found from the adatom's lowest site to a copy of it, less that site's energy. On flat faces, mostly of metals, r²SCAN+rVV10's barriers have a median error of 26% against 87 measurements, which misses our mark of 20%. Only 9 of them weren't on metals."], "members": [{"member": "no strain", "note": "Its own record lists a doubt.", "r²SCAN+rVV10": 0.125, "rev-vdW-DF2": 0.04, "PBEsol": 0.119}, {"member": "1.5% of biaxial tension", "note": "Its own record lists a doubt.", "r²SCAN+rVV10": 0.127, "rev-vdW-DF2": 0.054}, {"member": "3% of biaxial tension", "note": "Its own record lists a doubt.", "r²SCAN+rVV10": 0.13}]}, {"quantity": "adsorption energy, in eV", "methods_and_checks": ["Plane-wave PAW in the DFT code. Sites and paths were searched on a learned potential that was corrected to each member's first method, and were converged in every semilocal one, while any hybrid's values are single points. An adsorption energy is from the clean slab and the free atom, and is negative where the atom binds. Against 26 measured adsorption energies of metal atoms, nearly all on metals, r²SCAN+rVV10's median error is 26% (0.53 eV; always guessing the measured median gives 15%), and it binds too strongly in 21. That misses our mark of 10%."], "members": [{"member": "no strain", "note": "Its own record lists a doubt.", "r²SCAN+rVV10": -0.407, "rev-vdW-DF2": -0.196, "PBEsol": -0.48}, {"member": "1.5% of biaxial tension", "note": "Its own record lists a doubt.", "r²SCAN+rVV10": -0.529, "rev-vdW-DF2": -0.296}, {"member": "3% of biaxial tension", "note": "Its own record lists a doubt.", "r²SCAN+rVV10": -0.65}]}]}